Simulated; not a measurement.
{"formula": "Mn2InO4", "space_group": "I4_1/amd", "property": "magnetic moments under pressure", "method": {"name": "r²SCAN+U (U = 1.7 eV on Mn), from cells of slightly less and more volume with the shape and atoms relaxed, at 0 K", "program": "dft", "known_error": "In our tests of r²SCAN on three strongly magnetic metals, the net moment's fall with pressure was within 12% of the measured one in two of them, but three times too small in YFe₂, and in 29 crystals whose d ln m/d ln V was 1 or more, another meta-GGA found no magnetic order in half, and typically differed by a factor of two in the rest."}, "notes": ["The remaining notes are on the crystal's structure and ground state.", "r²SCAN+U can choose the wrong magnetic order, or give one to a crystal that really has none."], "caution": "Some of these results are doubtful; see the notes after them.", "values": {"log_moment_slope_with_log_volume": 0.21, "hydrostatic_bulk_modulus_GPa": 153}, "structure": {"origin_choice": 2, "cell": {"a": 6.071, "c": 9.263}, "sites": [["Mn", "8c", 0, 0, 0], ["In", "4b", 0, 0.25, 0.375], ["O", "16h", 0, 0.0264, 0.7567]], "relaxed_in": "r²SCAN+U (U = 1.7 eV on Mn)", "starting_structure": "a calculated one from the Open Quantum Materials Database"}, "ground_state": {"method": "r²SCAN+U", "program": "dft", "energy_above_hull_meV_per_atom": 80, "magnetic_order": "antiferromagnetic", "kind_of_order_is_decided_in_this_method": false}, "notes_on_the_results": {"notes": ["With 2% less and more volume (steps of 0.02 in ln V), and the shape and atoms relaxed, in the same magnetic order, the pressure changes by +3.21 and −2.89 GPa, which is a bulk modulus of 153 GPa. Each 1% of volume changes a by 0.25% and c by 0.50%.", "The integral of the spin density's size, which is 1.30 μB per atom, changes by −0.42% when squeezed and by +0.43% when stretched, so d ln m/d ln V is 0.21.", "A small strain leads to a lower energy, so the structure may be unstable, and these results are for it with its symmetry kept.", "The remaining notes are on the crystal's structure and ground state.", "The crystal's relaxation began in space group Fd-3m with 14 atoms in the primitive cell, and didn't keep that symmetry.", "Against the structure on which the magnetic orders were first compared, the lowest one's relaxation strains the crystal by up to 5.2% and shifts atoms by up to 0.05 Å.", "The crystal comes out as a metal with its U, which suits insulators: a U favours moments, and an order of charges or orbitals that would open a gap can be missed."]}, "run_times": {"this_property": ["r²SCAN+U relaxation in a fixed cell, 5 runs (28 atoms, 256 k-points, spin-polarised): from 59 s to 98 s (both of those: 4 steps) on 16 vCPUs (Intel Xeon), summing to 6.4 min."]}}